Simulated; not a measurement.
{"formula": "GeTe", "space_group": "R3m", "property": "point defect", "of": {"defect": "Te on Ge's site"}, "method": {"name": "r²SCAN+rVV10 supercell at one k-point, searched from several starting structures in PBEsol, corrected for its size, and set against HSE06's band edges, with the energies of the states that are stable or nearly so from a larger supercell of 100 atoms", "program": "VASP 6.6.1, with our DFT code for the band edges and the permittivity, and pydefect 0.10.1 for the correction", "known_error": "This sort of defect wasn't checked systematically, but donors' levels deeper than 0.1 eV were 0.4 eV from measured ones on average, and anion vacancies' 0.6 eV; formation energies were 0.5 eV off for Schottky and Frenkel pairs, nearly all in halides, and a like calculation of neutral oxygen vacancies was 0.8 eV off; those tests had no larger supercell."}, "notes": ["Charges from +2 to 0 were calculated, in a supercell of 50 atoms whose images lie 10.8 Å apart. There, at one mean-value k-point, away from Γ, VASP relaxed eleven defect structures with PBEsol, and then, with r²SCAN+rVV10, the best at each charge that the defect held. A relaxation stops, often at its first step in the second functional, once it is predicted to gain under 4 meV more in the first or 8 meV in the second, and that gain is counted. One that runs out of steps may have up to 50 meV left. The size correction (after Kumagai and Oba) uses a static permittivity of 39 to 104 by axis.", "The remaining notes are on the crystal's structure and ground state.", "A real form can lie above another if it is made at high pressure or temperature. DFT can also misrank two forms, as r²SCAN puts rutile above anatase, and hcp Co above bcc.", "Without spin–orbit coupling, a narrow gap in r²SCAN+rVV10 of a compound of Sb, Te, Hg or Tl can be too wide as well as too narrow."], "caution": "Some of these results are doubtful; see the notes after them.", "structure": {"cell": {"a": 4.172, "c": 10.81}, "sites": [["Ge", "3a", 0, 0, 0], ["Te", "3a", 0, 0, 0.4677]], "relaxed_in": "r²SCAN+rVV10", "starting_structure": "a calculated one from the Materials Project"}, "values": {"host_band_gap_eV": 0.73, "stable_charges": [2, 1, 0], "further_charges_may_be_stable": true, "transition_levels": [{"charges": "+2/+1", "above_valence_band_eV": 0.21, "below_conduction_band_eV": 0.52}, {"charges": "+1/0", "above_valence_band_eV": 0.21, "below_conduction_band_eV": 0.52}], "formation_energy_with_fermi_level_at_valence_band_top_eV": {"+2": 0.7, "+1": 0.91, "0": 1.12}, "formation_energy_with_fermi_level_in_mid_gap_eV": 1.12, "growth_for_these_energies": {"favours_the_defect": "most", "chemical_potentials_from_elements_at_0_K_eV": {"Te": 0.0, "Ge": -0.09}, "in_equilibrium_with": ["elemental Te"]}, "opposite_growth": {"chemical_potentials_from_elements_at_0_K_eV": {"Te": -0.09, "Ge": 0.0}, "in_equilibrium_with": ["elemental Ge"], "adds_to_formation_energy_eV": 0.18}, "unpaired_electrons": {"+2": 0, "+1": 1, "0": 0}, "capture_of_a_carrier": {"charge_before": 1, "captures": "electron", "zero_phonon_line_eV": 0.52, "relaxation_energy_eV": 0.17, "mean_phonon_energy_meV": 15, "huang_rhys_factor": 11.1, "classical_barrier_to_nonradiative_capture_eV": 0.17, "emission_peak_if_radiative_eV": 0.35, "emission_width_at_300_K_eV": 0.22}}, "ground_state": {"method": "r²SCAN+rVV10", "program": "our DFT code", "energy_above_hull_meV_per_atom": 24, "magnetic_order": "none"}, "notes_on_the_results": {"notes": ["Aligned by the mean electrostatic potential, HSE06's valence-band top lies 0.09 eV below r²SCAN+rVV10's, and its conduction-band bottom 0.12 eV above r²SCAN+rVV10's, whose gap is 0.52 eV with the supercell's settings. These values leave out spin–orbit coupling, which narrows the ground state's gap by 0.08 eV. Unless it is said below, a deep level stays put while those edges move, so its depth changes by that edge's shift.", "With r²SCAN+rVV10, VASP also relaxed the states that are stable or nearly so in a larger supercell, of 100 atoms whose images lie 14.0 Å apart, and corrected them likewise. That changed their energies by 0.00 eV at +2, +0.09 eV at +1 and +0.17 eV at 0. The results include those changes, while the structures, the relaxation that follows a capture and any other state's energy are the first cell's. Counting from the valence-band top, the first cell alone gave (+2/+1) at 0.12 eV; (+1/0) at 0.13 eV. A still larger cell might move the formation energy by up to as much again, either way.", "At a charge of +2, it has 6 Te at 2.92 to 3.27 Å, where Ge had 6 Te at 2.81 to 3.23 Å. At a charge of +1, with one unpaired electron and 52% of the atoms' spin on two Te, it has 6 Te at 3.01 to 3.25 Å, where Ge had 6 Te at 2.81 to 3.23 Å. At a charge of 0, it has 6 Te at 3.03 to 3.34 Å, where Ge had 6 Te at 2.81 to 3.23 Å.", "At a charge of +1 the defect can capture an electron from the conduction-band bottom, which frees 0.52 eV. The atoms then move, by 3.4 amu^½ Å in mass-weighted distance, and give 0.17 eV to phonons, so the emission peaks at 0.35 eV. By the forces that set off that motion, the phonons' mean energy is 15 meV, and so the Huang–Rhys factor is 11. That makes the band 0.12 eV wide at half its height in the cold, and 0.22 eV at 300 K. The two states' parabolas cross 0.17 eV up, which is the classical barrier to capture without light. Any error in HSE06's gap passes into these energies. Stiff modes rule the phonons' mean energy, so the Huang–Rhys factor is a lower bound. In our tests in GaN, this method's emission peaks were 0.15 to 0.9 eV too low.", "No run was made at a negative charge, since the search stops where PBEsol shows no level of the defect's own for more electrons, so such a state isn't ruled out. That near the valence-band top, and at so high a charge, (+2/+1) may not lie in the gap at all, given the error of the correction for the cell's size.", "The charge +1 is stable by only 0.01 eV, which is within this method's error, so it may not be stable at all. Only the nearest neighbours are listed, so longer bonds may be left out.", "The remaining notes are on the crystal's structure and ground state.", "The crystal lies 24 meV per atom above another structure of this formula, one from Alexandria in space group R-3m, whose strongest bonds, judged by their lengths, form layers."]}, "run_times": {"this_property": ["Our DFT code, r²SCAN single point, 2 runs (2 atoms): 4 s (9×9×9 k-mesh) and 7 s (196 k-points) on 4 vCPUs (Intel Xeon).", "Our DFT code, r²SCAN single point with band energies, 4 runs (2 atoms): from 4 s (432 k-points, bands at 45 k-points) to 12 s (432 k-points, bands at 249 k-points) on 4 vCPUs, summing to 24 s.", "Our DFT code, HSE06 single point with band energies (2 atoms, 7×7×7 k-mesh, bands at 8 k-points): 24 s on 16 vCPUs (AMD EPYC).", "Our DFT code, r²SCAN DFPT Γ-point phonons, permittivity and Born charges with their ground state (2 atoms, 9×9×9 k-mesh, 18×18×18 k-mesh for the density and further k-points of its own for the field's response): 2.0 min on 4 vCPUs (AMD EPYC).", "pydefect, finite-size charge corrections, 9 runs: 2 to 3 s each on 4 vCPUs (Intel Xeon), summing to 22 s.", "Its runs, timed or not, include those on the perfect crystal, and any on an element, but not those behind its hull of competing phases."]}}